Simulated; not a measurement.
{"formula": "CsNaNp2Cl8", "space_group": "C2/m", "property": "band gap", "method": {"name": "HSE06, without phonons or spin–orbit coupling", "program": "dft", "known_error": "We have no test on such magnets, and in our tests on four magnetic dioxides of actinides HSE06 missed the measured gap by 0.3 eV on average."}, "notes": ["The least direct gap is taken within one spin.", "HSE06's band edges were sought on its k-mesh, at points where the ground state's bands lie at or near their edges, and where its own levels pointed to a narrower gap. So a place that symmetry doesn't fix is usually taken from those bands, and is only rough.", "Spin–orbit coupling, which is left out, splits a partly filled f shell, and may change this gap markedly.", "Coordinates of k are in the reciprocal axes of the conventional cell.", "The remaining notes are on the crystal's structure and ground state.", "A partly filled 5f shell has several states in r²SCAN, and a calculation can end in one that is up to 0.1 eV per atom above the lowest, with another gap and another ranking of the magnetic orders.", "The ground state's moments on neptunium are the spins alone, without the orbital moments that spin–orbit coupling brings. The real moments on neptunium, and their order, may be quite different, or they may vanish.", "r²SCAN puts the filled 5f levels of neptunium too high and the empty ones too low, so the real gap may be much wider than r²SCAN's, as it was by 1.5 to 2 eV in our tests of three dioxides.", "r²SCAN+rVV10 can choose the wrong magnetic order, or give one to a crystal that really has none."], "caution": "The crystal's structure or ground state is in some doubt; see the notes after the results.", "values": {"band_gap_eV": 3.57, "gap_type": "indirect", "valence_top_at": "Γ", "conduction_bottom_at": "near k = (1, 0.37, −0.03)", "least_direct_gap_eV": 3.63, "least_direct_gap_at": "Γ", "band_gap_with_spin_orbit_eV": null}, "structure": {"cell": {"a": 16.576, "b": 4.864, "c": 8.554, "beta": 99.22}, "sites": [["Cs", "2a", 0, 0, 0], ["Na", "2d", 0, 0.5, 0.5], ["Np", "4i", 0.2449, 0, 0.7504], ["Cl", "4i", 0.0819, 0, 0.6525], ["Cl", "4i", 0.228, 0, 0.393], ["Cl", "4i", 0.3122, 0, 0.0797], ["Cl", "4i", 0.411, 0, 0.7427]], "relaxed_in": "r²SCAN+rVV10", "starting_structure": "a calculated one from the Alexandria database"}, "ground_state": {"method": "r²SCAN+rVV10", "program": "dft", "energy_above_hull_meV_per_atom": 64, "band_gap_eV": 1.74, "band_gap_with_spin_orbit_eV": 1.66, "magnetic_order": "ferromagnetic", "kind_of_order_is_decided_in_this_method": false}, "notes_on_the_results": {"notes": ["Both edges belong to the majority spin.", "HSE06 with spin–orbit coupling isn't set up here for magnets. The change that the coupling makes in r²SCAN+rVV10 would leave a gap of 3.48 eV, but what it does to this partly filled shell there needn't hold in HSE06.", "The remaining notes are on the crystal's structure and ground state.", "The crystal's relaxation moved far from the starting structure.", "The crystal's relaxation began in space group P-1 with 12 atoms in the primitive cell, and ended within 0.03 Å of the higher symmetry of space group C2/m.", "The magnetic order is undecided, since the lowest states are too close to rank with confidence.", "The gap depends on the order: in r²SCAN+rVV10 and on the same k-points, another state, with opposed spins and no net moment, has a gap that is 0.07 eV wider."]}, "run_times": {"this_property": ["HSE06 single point with band energies, 2 runs (12 atoms, 30 k-points, bands at 8 k-points, spin-polarised): 13 to 14 min each on 16 vCPUs (Intel Xeon).", "PBEsol+U single point, 2 runs (12 atoms, 12 k-points, spin-polarised): 18 s to 2.5 min each on 4 vCPUs (Intel Xeon).", "PBEsol+U search for the lowest filling of the orbitals (12 atoms, 12 k-points, spin-polarised, light settings): 75 s on 4 vCPUs (Intel Xeon).", "Together these used 7.3 vCPU-hours."]}}